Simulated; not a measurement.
{"formula": "MgScGaS4", "space_group": "Pnma", "property": "dielectric response", "method": {"name": "r²SCAN perturbation theory, at 0 K", "program": "dft", "known_error": "In our tests against measurements, in r²SCAN, electronic permittivities over 5, in transition metals' compounds, were typically 16% too high (12 crystals), and static ones under 20 in those compounds were 13% off (10, mostly measured at room temperature)."}, "notes": ["The indices and the reflectance, at normal incidence, hold well below the gap and above the vibrations, and the polarisability is by Clausius and Mossotti's relation. A single permittivity is a mean over directions, and the single index and the reflectance follow from the mean electronic permittivity. The principal indices are listed lowest first, and the birefringence is their spread.", "Tensors have x along a and y in the plane of a and b, and a Born tensor is that of the atom at its site's listed position, with a row for each direction of the field. An element's sites are numbered in the structure's order.", "The listed frequencies are harmonic, at Γ and transverse, with each degenerate set given once. Stability away from Γ wasn't calculated.", "The remaining notes are on the crystal's structure and ground state.", "The gap in r²SCAN is typically 20 to 30% too narrow, by our tests."], "caution": "Some of these results are doubtful; see the notes after them.", "structure": {"cell": {"a": 12.864, "b": 7.454, "c": 6.085}, "sites": [["Mg", "4c", 0.234, 0.25, 0.4941], ["Sc", "4a", 0, 0, 0], ["Ga", "4c", 0.4098, 0.25, 0.9093], ["S", "4c", 0.0731, 0.25, 0.7494], ["S", "4c", 0.4095, 0.25, 0.2781], ["S", "8d", 0.1657, 0.5101, 0.2437]], "relaxed_in": "r²SCAN", "starting_structure": "a calculated one from the Open Quantum Materials Database"}, "values": {"static_permittivity": 12.0, "electronic_permittivity": 5.63, "ionic_permittivity": 6.37, "refractive_index": 2.37, "principal_refractive_indices": [2.269, 2.387, 2.461], "birefringence": 0.192, "reflectance_below_the_gap": 0.166, "electronic_polarisability_Å3_per_formula_unit": 21.1, "static_permittivity_tensor": [[10.9, 0, 0], [0, 13.1, 0], [0, 0, 12.0]], "electronic_permittivity_tensor": [[5.15, 0, 0], [0, 5.7, 0], [0, 0, 6.06]], "born_charges_e": [{"site": "Mg", "mean": 2.53, "tensor": [[3.0, 0, 0.34], [0, 2.32, 0], [-0.09, 0, 2.28]]}, {"site": "Sc", "mean": 3.59, "tensor": [[2.85, -0.65, 0.51], [-0.71, 4.24, -0.63], [0.19, 0.11, 3.7]]}, {"site": "Ga", "mean": 2.44, "tensor": [[1.73, 0, 0.08], [0, 2.26, 0], [-0.08, 0, 3.33]]}, {"site": "S1", "mean": -2.14, "tensor": [[-1.97, 0, 0.14], [0, -2.27, 0], [0.35, 0, -2.18]]}, {"site": "S2", "mean": -2.25, "tensor": [[-1.53, 0, -0.27], [0, -2.18, 0], [-0.5, 0, -3.03]]}, {"site": "S3", "mean": -2.09, "tensor": [[-2.04, 0.22, -0.31], [0.22, -2.18, -0.03], [-0.46, 0.15, -2.05]]}], "infrared_active_frequencies_cm-1": [65, 95, 99, 123, 124, 128, 128, 145, 147, 155, 162, 203, 206, 212, 213, 244, 245, 250, 256, 261, 263, 265, 269, 276, 278, 286, 301, 307, 346, 361, 364, 372, 382, 388, 406], "permittivity_that_each_adds": [0.0, 0.0, 0.0, 0.0, 0.03, 0.02, 0.11, 0.08, 0.0, 0.01, 0.01, 0.0, 0.05, 0.53, 0.68, 0.33, 1.39, 0.51, 0.04, 0.26, 0.89, 0.0, 0.23, 0.01, 0.08, 0.11, 0.07, 0.39, 0.19, 0.07, 0.04, 0.07, 0.08, 0.02, 0.07], "other_optical_frequencies_cm-1": [56, 86, 91, 92, 98, 100, 107, 112, 131, 136, 136, 163, 168, 170, 188, 188, 189, 199, 203, 214, 215, 218, 225, 229, 243, 243, 249, 255, 256, 259, 267, 268, 271, 280, 285, 289, 313, 328, 333, 342, 353, 353, 363, 365, 401, 402], "highest_polar_longitudinal_frequency_cm-1": 433}, "ground_state": {"method": "r²SCAN", "program": "dft", "energy_above_hull_meV_per_atom": 0, "magnetic_order": "none"}, "notes_on_the_results": {"notes": ["The k-mesh may be coarse for the vibrations. It wasn't refined further, since a small error in their forces would change the static permittivity by under 4%.", "Of the 6.37 that the ions add to the mean permittivity, 1.39 comes from the vibration at 245 cm⁻¹ (kinetic energy 55% S and 43% Sc), 0.89 from that at 263 cm⁻¹ (50% S and 46% Sc) and 0.68 from that at 213 cm⁻¹ (71% S and 17% Mg). The lowest vibration that adds 0.1 or more is at 128 cm⁻¹ (45% Mg, 28% S and 18% Sc), and adds 0.11. The polar vibrations' mean frequency, weighted by what each adds and taken over inverse squares, is 242 cm⁻¹.", "The lowest optical vibration's kinetic energy is 45% S, 30% Ga and 24% Sc, and the highest one's 67% S, 19% Sc and 14% Ga.", "The structure's symmetry forbids piezoelectricity."]}, "run_times": {"this_property": ["r²SCAN DFPT Γ-point phonons, permittivity and Born charges with their ground state (28 atoms, 36 k-points, further k-points of its own for the field's response): 6.1 min on 16 vCPUs (Intel Xeon)."]}}